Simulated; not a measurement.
{"reaction": "Ni(CO)3(NH3) → Ni(CO)2(NH3) + CO", "what": "Loss of CO from amminetricarbonylnickel as a neutral molecule, in the gas", "ligands": {"CO": "carbonyl", "NH3": "ammine"}, "about": "Each species is calculated as one uncharged molecule in vacuum, in its lowest form found, whatever its form in a real solid, liquid or vapour. Molecules are chosen to fill series, and some have never been made.", "series": ["Loss of CO from Ni(CO)3Z (Z neutral) as a neutral molecule, in the gas"], "method": {"program": "The DFT code, in Gaussian basis sets, with all electrons and scalar relativity (X2C).", "structures": "Shapes, conformers and spins were searched with the learned potential OrbMol-v2. The lowest few of each spin were then relaxed in PBE0-D3(BJ), which also gave the harmonic vibrations. That used x2c-TZVPPall on C and H, and the energies' basis on other atoms.", "energies": "Single points on those structures, each with a search for lower electronic states, in x2c-TZVPPall (quadruple zeta from K on) with added diffuse functions, and with no counterpoise correction. Open shells are unrestricted, and so is a singlet where that lowers it. Each species has the spin that is lowest in ωB97M-V, which is the main method. ωB97M(2) is a double hybrid.", "CCSD(T)": "On restricted Hartree–Fock orbitals, in x2c-TZVPPall, plus MP2's change on going to x2c-QZVPPall with added diffuse functions. Hf to Hg instead have cc-pwCVTZ-PP and cc-pwCVQZ-PP, with core potentials. The valence is correlated, with any shells just under it, and the rest is frozen. It isn't extrapolated to a complete basis.", "thermal_terms": "An ideal gas at 1 bar, of rigid rotors with PBE0-D3(BJ)'s unscaled harmonic vibrations. The entropy of modes under about 100 cm⁻¹ is damped by Grimme's formula. Only one conformer counts, so entropies and free energies of floppy molecules are rough. All the methods share these terms, and the spin–orbit shift.", "charges_and_bond_orders": "Intrinsic charges and spin populations come from the DFT code's own form of intrinsic atomic orbitals, and bond orders are Wiberg–Mayer indices in similar orbitals.", "spin_orbit_coupling": "Only degenerate radicals' first-order lowering is counted, from their PBE0 orbitals, or for a free atom from the DFT code's built-in PBE atom."}, "check_against_measurements": "On 25 measured binding enthalpies of neutral ligands (mostly CO on transition metals, and amines and ethers on group 13), ωB97M-V is off by a mean of 13 kJ/mol (12%), and misses the marks that were set beforehand. Its changes between like molecules are 52% off, and 23 of the 27 clear ones have the right sign. The other methods' mean errors are PBE0-D3(BJ) 14% (a miss), r²SCAN-D4 17% (a miss), ωB97M(2) 27% (a miss), CCSD(T) 9.9% on 18. CCSD(T)'s leaves out 2 cases with a free Cu atom or opposed spins, withheld by a rule made after this check showed that such values can be far off.", "check_of_the_search": "Of 139 random reactions that were searched again, with 2.5 times the effort and other random starts, 0 of 263 species and 2 of 32 saddles came out over 4 kJ/mol lower. The largest fall in a barrier was 41 kJ/mol (13%). The reaction enthalpies moved by a mean of 0.1 kJ/mol (0.04%). That leaves out 1 whose repeat hadn't ended.", "doubts": ["Some of these results are doubtful; see the notes after them."], "products_less_reactants": {"enthalpy_at_298_K_kJ_per_mol": {"ωB97M-V": 91.8, "PBE0-D3(BJ)": 110.5, "r²SCAN-D4": 136.6, "ωB97M(2)": 138.4, "CCSD(T)": 120.9}, "agreement": "The 5 values agree on its sign. They span 47 kJ/mol, or 51% of ωB97M-V's.", "its_parts_kJ_per_mol": {"ωB97M-V electronic energy": 97.8, "spin–orbit shift": 0.0, "PBE0-D3(BJ) zero-point energy": -8.7, "heating to 298 K": 2.6}, "PBE0-D3(BJ)_entropy_at_298_K_J_per_mol_K": 159, "ωB97M-V_Gibbs_energy_at_1_bar_kJ_per_mol": {"298 K": 44, "500 K": 12, "700 K": -21}, "D3(BJ)_dispersion's_part_of_PBE0's_value_kJ_per_mol": 7.7}, "the_broken_bond_in_PBE0-D3(BJ)": {"ligand": "CO", "distances_Å": {"Ni–C": 1.779}, "bond_order": 0.72, "relaxed_force_constant_N_per_m": 247, "ligand's_intrinsic_charge_e": -0.25, "ligand's_Bader_charge_e": -0.21, "electronic_energy_to_part_the_unrelaxed_fragments_kJ_per_mol": 180, "their_relaxation_afterwards_kJ_per_mol": {"the rest": -62, "the ligand": -2}}, "ceilings_on_the_rate": {"method": "A rough ceiling, as no path was searched: the equilibrium constant, times the rate at which the two products would rejoin if every collision of hard spheres 5 Å across did so, and at most kT/h. A barrier to rejoining, a change of spin or the need to line up makes the real rate lower, perhaps by powers of ten. It's the forward rate alone, in the high-pressure limit, so a small molecule at a reactor's pressure can be far slower, and a surface far faster. The rates aren't checked against measurements, and an error of 10 kJ/mol changes one 8-fold at 300 °C. The methods share their entropies, whose error can be tenfold too, and isn't in the spread.", "200 °C": {"log10_of_the_rate_per_s": {"ωB97M-V": 8.1, "PBE0-D3(BJ)": 6.1, "r²SCAN-D4": 3.2, "ωB97M(2)": 3.0, "CCSD(T)": 4.9}, "spread_across_methods_in_powers_of_ten": 5.1, "in_ωB97M-V": {"set_by": "the products' parting", "ΔH_kJ_per_mol": 90, "log10_of_the_prefactor_of_exp(−ΔH/RT)_per_s": 18.1}}, "300 °C": {"log10_of_the_rate_per_s": {"ωB97M-V": 9.9, "PBE0-D3(BJ)": 8.2, "r²SCAN-D4": 5.8, "ωB97M(2)": 5.6, "CCSD(T)": 7.2}, "spread_across_methods_in_powers_of_ten": 4.2, "in_ωB97M-V": {"set_by": "the products' parting", "ΔH_kJ_per_mol": 89, "log10_of_the_prefactor_of_exp(−ΔH/RT)_per_s": 18.0}}, "400 °C": {"log10_of_the_rate_per_s": {"ωB97M-V": 11.1, "PBE0-D3(BJ)": 9.6, "r²SCAN-D4": 7.6, "ωB97M(2)": 7.5, "CCSD(T)": 8.8}, "spread_across_methods_in_powers_of_ten": 3.6, "in_ωB97M-V": {"set_by": "the products' parting", "ΔH_kJ_per_mol": 88, "log10_of_the_prefactor_of_exp(−ΔH/RT)_per_s": 17.9}}}, "species": [{"species": "Ni(CO)3(NH3)", "name": "amminetricarbonylnickel", "formula": "C3H3NNiO3", "spin": "singlet", "starts_relaxed": {"by the learned potential": 16, "by DFT, until clearly higher": 2}, "in_PBE0-D3(BJ)": {"bonds_to_the_centre": [{"ligand": "CO", "count": 3, "distances_Å": {"Ni–C": 1.779}, "bond_order": 0.72, "relaxed_force_constant_N_per_m": 247, "ligand's_intrinsic_charge_e": -0.25}, {"ligand": "NH3", "count": 1, "distances_Å": {"Ni–N": 2.103}, "bond_order": 0.18, "relaxed_force_constant_N_per_m": 81, "ligand's_intrinsic_charge_e": 0.13}], "angles_degrees": {"C–Ni–C": [112], "C–Ni–N": [107]}, "centre's_charge_e": {"intrinsic": 0.63, "Bader": 0.5}, "dipole_moment_D": 4.99, "highest_filled_level_eV": -6.59, "orbital_gap_eV": 5.24, "zero_point_energy_kJ_per_mol": 164.5, "entropy_at_298_K_J_per_mol_K": 413, "strongest_harmonic_infrared_bands_[cm⁻¹,km/mol]": [[476, 110], [1173, 116], [2094, 2547], [2170, 142], [3638, 60]], "atoms_Å": "Ni 0.000 0.000 0.000; C -0.126 -0.198 -1.764; O -0.165 -0.245 -2.902; C -0.939 1.397 0.578; O -1.487 2.343 0.898; C 1.694 0.074 0.538; O 2.787 0.198 0.836; N -0.848 -1.714 0.875; H -0.364 -2.553 0.583; H -1.819 -1.818 0.614; H -0.807 -1.675 1.884"}}, {"species": "Ni(CO)2(NH3)", "name": "amminedicarbonylnickel", "formula": "C2H3NNiO2", "spin": "singlet", "starts_relaxed": {"by the learned potential": 16, "by DFT, until clearly higher": 1}, "in_PBE0-D3(BJ)": {"bonds_to_the_centre": [{"ligand": "CO", "count": 2, "distances_Å": {"Ni–C": 1.741}, "bond_order": 0.89, "relaxed_force_constant_N_per_m": 295, "ligand's_intrinsic_charge_e": -0.27}, {"ligand": "NH3", "count": 1, "distances_Å": {"Ni–N": 2.031}, "bond_order": 0.23, "relaxed_force_constant_N_per_m": 108, "ligand's_intrinsic_charge_e": 0.13}], "angles_degrees": {"C–Ni–C": [121], "C–Ni–N": [119, 120]}, "centre's_charge_e": {"intrinsic": 0.41, "Bader": 0.42}, "dipole_moment_D": 5.82, "highest_filled_level_eV": -5.98, "orbital_gap_eV": 4.6, "zero_point_energy_kJ_per_mol": 142.5, "entropy_at_298_K_J_per_mol_K": 374, "strongest_harmonic_infrared_bands_[cm⁻¹,km/mol]": [[524, 62], [1191, 128], [1660, 54], [2059, 1666], [2133, 325]], "atoms_Å": "Ni 0.000 0.000 0.000; C -0.208 0.539 -1.642; O -0.217 0.935 -2.716; C 1.520 0.211 0.822; O 2.563 0.408 1.252; N -1.563 -0.856 0.973; H -2.162 -1.390 0.356; H -1.281 -1.465 1.731; H -2.135 -0.123 1.378"}}, {"species": "CO", "name": "carbon monoxide", "formula": "CO", "smiles": "[C-]#[O+]", "spin": "singlet"}], "notes_on_the_results": {"doubts": ["ωB97M-V's reaction energy is 29 kJ/mol below CCSD(T)'s 127 (both electronic), so the main value is unsure.", "The DFT code warned of Ni(CO)3(NH3) in CCSD(T) (failed full ci check), so that method's value is less sure."]}, "run_times": ["search over shapes, conformers and spins, with the learned potential OrbMol-v2, 3 runs (2 to 11 atoms): 11 to 45 s each on 4 vCPUs (AMD EPYC, Intel Xeon).", "PBE0-D3(BJ) relaxations and vibrations, in the DFT code, 3 runs (2 to 11 atoms): 6 to 341 s each on 4 vCPUs (AMD EPYC).", "single points in four functionals, with PBE0's charges and bond orders, in the DFT code, 3 runs (2 to 11 atoms): 9 to 122 s each on 4 vCPUs (AMD EPYC).", "CCSD(T) in a triple-zeta basis, and MP2 in a quadruple-zeta one, in the DFT code, 2 runs (9 to 11 atoms): 70 to 173 s each on 16 vCPUs (AMD EPYC).", "CCSD(T) in a triple-zeta basis, and MP2 in a quadruple-zeta one, in the DFT code (2 atoms): 3 s on 4 vCPUs (AMD EPYC).", "PBE0-D3(BJ) single points of the two unrelaxed fragments, in the DFT code (9 atoms): 28 s on 4 vCPUs (AMD EPYC)."]}